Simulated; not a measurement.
{"formula": "Sr2MgPd4As3", "space_group": "P-4m2", "property": "Bader charges", "method": {"name": "r²SCAN, with Bader's analysis of the density", "program": "our DFT code", "known_error": "In our tests on over 100 crystals, our DFT code's and VASP's mean charges of an element differed by 0.01 e in the median, and by about 0.3 e at most, in perchlorates, where our DFT code's match a calculation with all the electrons."}, "notes": ["Sites are numbered by element in the order of the structure's list, and are given only where an element's atoms differ by 0.05 e or more.", "A Bader charge is not an oxidation state: in a salt it's usually smaller, and in an alloy it also counts how the atoms share the space.", "Our own script averages the atoms' charges, and gives any maximum of the density on a bond between two like atoms of a non-metal or metalloid to those atoms.", "Electrons between the atoms, as in an electride, count as an atom's unless the density has a maximum there."], "structure": {"cell": {"a": 4.333, "c": 10.664}, "sites": [["Sr", "2g", 0, 0.5, 0.2617], ["Mg", "1a", 0, 0, 0], ["Pd", "1c", 0.5, 0.5, 0.5], ["Pd", "1d", 0, 0, 0.5], ["Pd", "2g", 0, 0.5, 0.863], ["As", "1b", 0.5, 0.5, 0], ["As", "2g", 0, 0.5, 0.6297]], "relaxed_in": "r²SCAN", "starting_structure": "a calculated one from the Alexandria database"}, "values": {"mean_charges_e": {"Sr": 1.41, "Mg": 1.53, "Pd": -0.67, "As": -0.55}, "charges_of_unlike_sites_e": {"Pd1": -0.31, "Pd2": -0.31, "Pd3": -1.04, "As1": -0.76, "As2": -0.45}, "mean_basin_volumes_Å3": {"Sr": 18.3, "Mg": 6.7, "Pd": 22.5, "As": 22.3}}, "ground_state": {"method": "r²SCAN", "program": "our DFT code", "energy_above_hull_meV_per_atom": 72, "magnetic_order": "none"}, "run_times": {"this_property": ["Our DFT code, r²SCAN single point with Bader charges (10 atoms, 432 k-points): 43 s on 4 vCPUs (AMD EPYC)."]}}